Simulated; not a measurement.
{"formula": "Rb2MgO2", "space_group": "Ibam", "property": "refractive index and optical absorption", "method": {"name": "r²SCAN by independent particles, moved to HSE06's gap, without excitons, local fields, phonons or spin–orbit coupling", "program": "dft", "known_error": "In our tests on 54 crystals with direct gaps over 1.2 eV, it missed the refractive index measured below the gap by 3% on average, while Abbe numbers were about a quarter too high, and absorption near the edge was often only half the measured."}, "notes": ["The onsets share the error of HSE06's gap. In our tests on 150 semiconductors to which it gave 1 to 4 eV, HSE06 missed the measured gap by 0.3 eV on average, and was up to about 1 eV too narrow in ionic ones.", "The remaining notes are on the crystal's structure and ground state.", "The gap in r²SCAN is typically 20 to 30% too narrow, by our tests."], "values": {"refractive_index_at_long_wavelengths": 1.69, "electronic_permittivity": 2.86, "refractive_index_at_589_nm": 1.72, "refractive_index_at_589_nm_by_polarisation": {"along a": 1.73, "along b": 1.71, "along c": 1.72}, "birefringence_at_long_wavelengths": 0.016, "birefringence_at_589_nm": 0.018, "abbe_number": 34, "onset_of_direct_absorption_at_1_per_μm_eV": 4.49, "onset_above_band_gap_eV": 0.51, "onset_of_direct_absorption_at_10_per_μm_eV": 5.37, "direct_absorption_at_589_nm_per_μm": 0, "efficiency_of_an_ideal_solar_cell_0.5_μm_thick_by_direct_absorption_percent": 0.0}, "structure": {"cell": {"a": 6.291, "b": 10.967, "c": 5.494}, "sites": [["Rb", "8j", 0.1396, 0.345, 0], ["Mg", "4a", 0, 0, 0.25], ["O", "8j", 0.1694, 0.0908, 0]], "relaxed_in": "r²SCAN", "starting_structure": "a calculated one from the Materials Project"}, "ground_state": {"method": "r²SCAN", "program": "dft", "energy_above_hull_meV_per_atom": 3, "magnetic_order": "none"}, "notes_on_the_results": {"notes": ["Every transition is moved up by 0.82 eV, which makes the least direct gap 4.38 eV, as in HSE06. The band gap in HSE06 is 3.98 eV, and without phonons nothing is absorbed between the two.", "The transition across r²SCAN's least direct gap, at Γ, is forbidden or nearly so: its Kane energy 2|p|²/m is under 0.01 eV. The first transition at that point whose mean Kane energy is 1 eV or more lies 0.08 eV higher.", "Some polarisation reaches 1 per μm at 4.44 eV, and at 4.59 eV all of them do, a spread of 0.15 eV. By axis, it is first reached at 4.49 eV along a, 4.44 eV along b and 4.59 eV along c.", "Up to 11 eV, the mean ε₂, smoothed by 0.1 eV, has peaks of 3.2 at 7.3 eV and 2.4 at 8.3 eV.", "The remaining notes are on the crystal's structure and ground state.", "The crystal's relaxation began in space group Pbcn with 20 atoms in the primitive cell, and ended within 0.03 Å of the higher symmetry of space group Ibam."]}, "run_times": {"this_property": ["HSE06 single point with band energies (10 atoms, 32 k-points, bands at 3 k-points): 7 s on 16 vCPUs (AMD EPYC).", "r²SCAN single point with independent-particle optics (10 atoms, 96 k-points, 48-point k-mesh for the optics, 78 bands, k·p interpolation between the k-points): 43 s on 4 vCPUs (Intel Xeon).", "r²SCAN single point with independent-particle optics (10 atoms, 96 k-points, 1 k-point for the optics, 21 empty bands): 16 s on 4 vCPUs (Intel Xeon).", "Together these used 5.8 vCPU-minutes."]}}